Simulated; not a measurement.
{"formula": "AmCm4O10", "space_group": "R-3m", "property": "relaxed structure and formation energy", "method": {"name": "r²SCAN", "program": "dft", "known_error": "On compounds of Pa to Cm in our tests, with or without rVV10, it missed over 50 measured formation enthalpies by 0.07 to 0.08 eV per atom and 147 volumes by 2.2% on average."}, "notes": ["DFT took every step of the relaxation. No distortion of lower symmetry was looked for, except any that an order of spins or orbitals brings, so the crystal may be unstable against one.", "The values with spin–orbit coupling rest on a further run, with no atom moved and the spins started along c. All the others leave it out. With Pa to Cm we haven't tested the coupling's effect on the formation energy against measurement, and it can differ much between functionals and between programs.", "The hull is built from a list of measured and predicted phases of these elements, in the same method. Most of those were relaxed by a learned potential and then loosely by DFT, which in a few left the potential's cell as it was.", "In our tests the cohesive energies of Th to Cm missed by up to 1 eV per atom.", "The density takes Am's mass number as 243.", "The density takes Cm's mass number as 247.", "The states at the Fermi level are averaged over about 0.1 eV.", "A label such as Cm1 counts that element's sites, in the structure's order.", "Nearly all the compounds of Am and Cm from which the hull is built are copies of like elements' compounds, so a missing competing phase is likelier than usual.", "A partly filled 5f shell has several states in r²SCAN, and a calculation can end in one that is up to 0.1 eV per atom above the lowest, with another gap and another ranking of the magnetic orders. In our tests against measurement, r²SCAN bound trivalent americium too weakly, by about 0.8 eV for each Am atom, and tetravalent by 0.4. So it can make americium divalent where it really isn't.", "r²SCAN can give a metal moments that are too large, or that the real one lacks, and can choose the wrong order."], "structure": {"cell": {"a": 3.846, "c": 46.477}, "sites": [["Am", "3a", 0, 0, 0], ["Cm", "6c", 0, 0, 0.2003], ["Cm", "6c", 0, 0, 0.3995], ["O", "6c", 0, 0, 0.0469], ["O", "6c", 0, 0, 0.1498], ["O", "6c", 0, 0, 0.2512], ["O", "6c", 0, 0, 0.3477], ["O", "6c", 0, 0, 0.4496]], "relaxed_in": "r²SCAN", "before_relaxation": {"source": "a guess, made by putting other elements into another crystal's structure, with its cell estimated from like compounds, by learned potentials and a fit to DFT's volumes", "left_out_as_compressed": true, "compared_with": "the relaxed cell, which is over 3% larger"}}, "values": {"formation_energy_eV_per_atom": -3.051, "energy_above_hull_meV_per_atom": 3, "cohesive_energy_eV_per_atom": 6.11, "band_gap_eV": 0.0, "states_at_fermi_level_per_eV_per_atom": 0.54, "unenhanced_sommerfeld_coefficient_mJ_per_K2_per_mol_of_atoms": 1.27, "density_g_per_cm3": 11.64, "volume_Å3_per_atom": 13.23, "magnetic_order": "ferromagnetic", "kind_of_order_is_decided_in_this_method": true, "net_moment_μB_per_formula_unit": 29.0, "formation_energy_with_spin_orbit_eV_per_atom": -3.119, "band_gap_with_spin_orbit_eV": 0.0, "states_at_fermi_level_with_spin_orbit_per_eV_per_atom": 0.49, "dimensions_of_bonding": 3, "is_polar": false, "nearest_neighbours_Å": {"Am–O": 2.18, "Cm–O": 2.33}, "neighbours": {"Am": "8 O (2 at 2.18 and 6 at 2.32 Å) [AmO₈ cube]", "Cm1 and Cm2": "8 O at 2.33 to 2.41 Å [CmO₈ cube]", "O1": "1 Am at 2.18 Å and 3 Cm at 2.39 Å", "O2, O3 and O5": "4 Cm at 2.33 to 2.37 Å", "O4": "3 Am at 2.32 Å and 1 Cm at 2.41 Å"}, "shortest_distances_of_other_pairs_Å": {"Am–Cm": 3.79, "Cm–Cm": 3.82, "Am–Am": 3.85}, "lowest_mixture_of_other_formulas": [{"formula": "AmCm5O12", "space_group": "C2/m", "share_of_atoms": 0.8, "formation_energy_eV_per_atom": -3.051, "structure_is_by_analogy": true}, {"formula": "AmCm2O6", "space_group": "P-3m1", "share_of_atoms": 0.2, "formation_energy_eV_per_atom": -3.069, "structure_is_by_analogy": true}], "energy_above_that_mixture_meV_per_atom": 3}, "notes_on_the_results": {"notes": ["Through its 8 O, Am shares edges with 6 Am and 6 Cm. Through its 8 O, Cm1 shares edges with 12 Cm. Through its 8 O, Cm2 shares edges with 3 Am and 9 Cm.", "The formation energy is relative to distorted double hcp Am (antiferromagnetic in r²SCAN, unlike the real metal), antiferromagnetic distorted double hcp Cm and O₂ molecules.", "Another structure of this formula, one built by analogy in space group C2/m, lies 2 meV per atom below the crystal, which counts as a tie, and has nearly the same volume.", "The relaxed crystal is itself among the listed phases, one built by analogy with a form of Ce₄UO₁₀.", "The moments on americium and curium are the spins alone, without the orbital moment, which opposes the spin and is usually as large or larger. The real moments on americium and curium, and their order, may be quite different, or they may vanish.", "Americium and curium have no stable isotopes, so this crystal is radioactive.", "r²SCAN puts the filled 5f levels of americium and curium too high and the empty ones too low, which can close a gap, and then makes its magnetic order unreliable. Such salts are usually insulators, so the real crystal may well have a gap."]}, "run_times": {"relaxation_and_ground_state": ["r²SCAN single point, 8 runs (15 atoms, spin-polarised): from 44 s (64 k-points) to 1.7 min (121 k-points, light settings) on 4 vCPUs (Intel Xeon), summing to 9.5 min.", "r²SCAN single point, 16 runs (spin-polarised): from 11 s (15 atoms, 256 k-points, light settings) to 96 s (30 atoms, 64 k-points, light settings) on 16 vCPUs, summing to 12 min.", "r²SCAN relaxation, 2 runs (spin-polarised, 6 steps): 69 s (30 atoms, 100 k-points) and 2.9 min (15 atoms, 200 k-points) on 16 vCPUs.", "r²SCAN single point with band energies, 2 runs (15 atoms, 578 k-points, spin-polarised): 42 s (bands at 148 k-points) and 84 s (bands at 50 k-points) on 16 vCPUs.", "r²SCAN single point with density of states (15 atoms, 121 k-points, 968-point k-mesh for the density of states, spin-polarised): 61 s on 16 vCPUs (Intel Xeon).", "r²SCAN+SOC single point with density of states (15 atoms, 121 k-points, 968-point k-mesh for the density of states): 5.6 min on 16 vCPUs (Intel Xeon).", "Together these used 7.3 vCPU-hours."]}}